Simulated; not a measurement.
{"formula": "TlBa2YF8", "space_group": "I-4m2", "property": "spin–orbit splittings at the band edges", "method": {"name": "r²SCAN with spin–orbit coupling", "program": "dft", "known_error": "In our tests on 11 semiconductors with no atom heavier than tellurium, r²SCAN's split-off energies were typically 5% under the measured ones (in Carrier and Wei, arXiv:cond-mat/0403409), while its gaps are usually too narrow, and its spin splittings have had only one test against measurement (Sakano et al., arXiv:1205.3005)."}, "notes": ["The bands, and so the gap, were made self-consistent with spin–orbit coupling, with no atom moved.", "Coordinates of k are in the reciprocal axes of the conventional cell.", "The remaining notes are on the crystal's structure and ground state.", "The gap of a halide in r²SCAN is typically 25 to 35% too narrow, by our tests.", "With spin–orbit coupling a gap in r²SCAN is usually too narrow, so it needn't be nearer the real one than the gap without."], "structure": {"cell": {"a": 5.955, "c": 12.199}, "sites": [["Tl", "2a", 0, 0, 0], ["Ba", "2b", 0, 0, 0.5], ["Ba", "2c", 0, 0.5, 0.25], ["Y", "2d", 0, 0.5, 0.75], ["F", "16j", 0.2184, 0.2673, 0.6408]], "relaxed_in": "r²SCAN", "starting_structure": "a calculated one from the Alexandria database"}, "values": {"r²SCAN_gap_without_the_coupling_eV": 4.97, "r²SCAN_gap_with_the_coupling_eV": 4.82, "valence_top_at": "zone-boundary point k = (0.5, 0.5, 0.5)", "conduction_bottom_at": "near k = (0.5, 0, 0.17)", "valence_spin_splitting_meV": 1, "conduction_spin_splitting_meV": 16, "conduction_spin_splitting_coefficient_α_eV_Å": 0.18}, "ground_state": {"method": "r²SCAN", "program": "dft", "energy_above_hull_meV_per_atom": 61, "magnetic_order": "none"}, "notes_on_the_results": {"notes": ["Without the coupling, neither edge is a threefold level that lies clear of the other bands, so no split-off energy is given.", "Spins at the valence edge: the band's two branches lie within 1 meV of each other. The edge is a valley away from the k-points at which time reversal makes them meet, so it has no linear coefficient.", "Spins at the conduction edge: the band's two branches lie 16 meV apart. The edge lies 0.172 Å⁻¹ from the zone-boundary point k = (0.5, 0, 0.5), where time reversal makes them meet, and 3.5 meV lower than the band there. Near that point they part by 2αk, with a linear coefficient α of 0.18 eV Å along [0 1 0], 0.06 along [0 0 1], and next to nothing at right angles to both. The edge's offset is partly in a direction with less splitting, and parts the levels only as 0.054 Å⁻¹ would at the largest α. The spins keep mostly to one axis, roughly along [1 0 −3]. Their component along it makes up 91% of their squared length, with each direction of k weighted by its splitting squared. Rashba's pattern makes up 78% of the spins' squared length, with the same weights."]}, "run_times": {"this_property": ["r²SCAN+SOC single point with band energies (12 atoms, 75 k-points, with a search for the band edges over many further k-points): 42 s on 16 vCPUs (Intel Xeon)."]}}